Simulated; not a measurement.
{"formula": "Sc3Zr2Ag3", "space_group": "Immm", "property": "orbital make-up of the electronic states", "method": {"name": "r²SCAN, with Löwdin's projections of the states", "program": "our DFT code", "known_error": "In our tests on 61 crystals, our DFT code and VASP agreed within 0.05 eV on a centre and 1 point on a share nine times in ten, but another choice of orbitals often changes a share by 10 to 60% of itself, and typically moves a centre by 0.1 eV, or by 0.3 for an early metal's d and 0.7 for a metal's p."}, "notes": ["Our DFT code projects the states on free atoms' orbitals, made orthogonal by Löwdin's method, and our own script averages over energy, so counts and shares are approximate.", "A shell's centre is the mean energy of the middle 80% of its filled states, over all its element's atoms, and its marks are the means around their 10% and 90% points. Its count includes its share of the bonds, so a formally empty shell has one too.", "Energies are from the Fermi level, and states are counted down to −12 eV, or −17 for Sc 3d and Zr 4d. A shell may have gaps between its marks, so its centre is a mean and needn't be a level. Weight in a distant band can pull a mark far out, and the centre too.", "Densities of states are of both spins, and are converged to about 5%, except beside narrow peaks and in dips. Those at the Fermi level are averaged over about 0.1 eV, so beside a steep edge they take in its tail.", "The rest of the states lies in shells that aren't named, such as most elements' outer s, or in no orbital, as between the atoms. Most metals' empty p shells aren't projected on, so their neighbours' counts and shares take in part of that weight.", "The d shell of Sc is wide enough to take in part of the neighbours' states, so its weight in the filled states and at the Fermi level can be too high."], "structure": {"cell": {"a": 3.348, "b": 4.89, "c": 20.403}, "sites": [["Sc", "2a", 0, 0, 0], ["Sc", "4j", 0.5, 0, 0.375], ["Zr", "4i", 0, 0, 0.2354], ["Ag", "2c", 0.5, 0.5, 0], ["Ag", "4j", 0.5, 0, 0.1158]], "relaxed_in": "r²SCAN", "starting_structure": "a calculated one from the Alexandria database"}, "values": {"filled_shells": {"Sc 3d": {"electrons_per_atom": 1.8, "centre_eV": -1.58, "lower_mark_eV": -5.1, "upper_mark_eV": -0.2}, "Zr 4d": {"electrons_per_atom": 3.2, "centre_eV": -1.41, "lower_mark_eV": -3.3, "upper_mark_eV": -0.3}, "Ag 4d": {"electrons_per_atom": 9.7, "centre_eV": -5.35, "lower_mark_eV": -5.8, "upper_mark_eV": -4.7}}, "states_at_the_fermi_level_per_eV_per_atom": 0.96, "mean_states_per_eV_per_atom_in_ranges_from_the_fermi_level": {"−1.5 to 0 eV": 0.78, "−0.3 to 0 eV": 0.85, "0 to 0.3 eV": 0.95, "0 to 1.5 eV": 1.18}, "shares_at_the_fermi_level_percent": {"Sc 3d": 43, "Zr 4d": 34, "Ag 4d": 4, "the rest": 19}, "states_at_the_fermi_level_per_eV_per_atom_of_its_element": {"Sc 3d": 1.11, "Zr 4d": 1.29, "Ag 4d": 0.096}}, "ground_state": {"method": "r²SCAN", "program": "our DFT code", "energy_above_hull_meV_per_atom": 52, "magnetic_order": "none"}, "notes_on_the_results": {"notes": ["Within 1.5 eV of the Fermi level the density of states, per eV and atom and averaged over about 0.1 eV, is highest (1.61) at +1.30 eV. Within 1.5 eV of the Fermi level it is lowest (0.57) at −0.95 eV."]}, "run_times": {"this_property": ["Our DFT code, r²SCAN single point with density of states (8 atoms, 11×11×11 k-mesh, 20×20×20 k-mesh for the density of states): 65 s on 16 vCPUs (AMD EPYC)."]}}